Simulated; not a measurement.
{"formula": "PbWO4", "space_group": "I4_1/a", "property": "the elastic constants, and the bulk, shear and Young's moduli", "method": {"name": "small strains, starting from the crystal as relaxed in optB88-vdW", "program": "VASP 6.6.1", "run_in": "optB88-vdW", "as_run": ["VASP strained the relaxed crystal, in optB88-vdW."], "in_general": "The cell is strained slightly along each independent direction, its atoms are relaxed, and the elastic constants are read from the stresses, in the ground state's own method and magnetic order. The moduli are Hill's means for a dense polycrystal at 0 K. They say how a perfect crystal gives at first, and nothing of when it yields or breaks. Our DFT code, VASP or ABINIT gives the forces and stresses, and our own scripts fit the constants to them. Outside our DFT code they also relax the atoms, and they correct VASP's stress for its cutoff."}, "notes": ["VASP strained the relaxed crystal, in optB88-vdW."], "structure": {"origin_choice": 2, "cell": {"a": 5.502, "c": 12.121}, "sites": [["Pb", "4a", 0, 0.25, 0.125], ["W", "4b", 0, 0.25, 0.625], ["O", "16f", 0.142, 0.017, 0.7073]], "relaxed_in": "optB88-vdW", "starting_structure": "a measured one from the Crystallography Open Database"}, "values": {"bulk_modulus_in_GPa": 73, "shear_modulus_in_GPa": 27, "Young's_modulus_in_GPa": 71}, "notes_on_the_results": {"notes": ["Elastic constants in GPa (atoms relaxed under strains of about 1%, x along a and y in the plane of a and b): C₁₁ = 112, C₁₂ = 68.5, C₁₃ = 52.4, C₃₃ = 94.6, C₄₄ = 25.8, C₆₆ = 40.9, C₁₆ = −12.2.", "A polycrystal, by Hill's mean: bulk modulus 73.1 GPa, shear modulus 26.5 GPa, Young's modulus 71.0 GPa, Poisson's ratio 0.34."]}, "run_times": {"this_calculation": ["The learned potential PET-OMat, finite-difference Hessian to precondition DFT's relaxation, 5 runs (12 atoms): 9 to 10 s each on 4 vCPUs (AMD EPYC), summing to 49 s.", "VASP, optB88-vdW relaxation in a fixed cell for the elastic constants, 5 runs (12 atoms, 128 k-points): from 2.8 min (2 steps) to 18 min (6 steps) on 16 vCPUs, summing to 46 min.", "Together these used 12 vCPU-hours."]}}